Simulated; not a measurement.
{"formula": "LiCl·2H2O", "space_group": "P2_1/c", "property": "relaxed structure and formation energy", "method": {"name": "r²SCAN+rVV10", "program": "dft", "known_error": "On layered crystals in our tests, it missed measured formation enthalpies by 0.08 eV per atom and volumes by 1.9% on average. Its competing phases and elements may have used any of our builds. Put on one zero, their energies agreed within 0.13 meV per atom in nine of ten, but about one magnetic run in fifty ended in another state."}, "notes": ["A learned potential took the relaxation's first steps, and DFT finished it. No distortion of lower symmetry was looked for, except any that an order of spins or orbitals brings, so the crystal may be unstable against one.", "The hull is built from a list of measured and predicted phases of these elements, in the same method. Most of those were relaxed by a learned potential and then loosely by DFT, which in a few left the potential's cell as it was.", "The formation energy leaves out zero-point energy, which matters with so much hydrogen.", "A label such as O1 counts that element's sites, in the structure's order.", "The formation energy is relative to bcc Li, O₂ molecules, H₂ molecules and Cl₂ molecules.", "Our list of phases has no other structure of this formula, so none was compared.", "The gap in r²SCAN+rVV10 is typically 20 to 30% too narrow, by our tests."], "values": {"formation_energy_eV_per_atom": -1.355, "energy_above_hull_meV_per_atom": 0, "cohesive_energy_eV_per_atom": 3.6, "band_gap_eV": 5.86, "gap_is_direct": true, "least_direct_gap_eV": 5.86, "density_g_per_cm3": 1.7, "volume_Å3_per_atom": 9.57, "magnetic_order": "none", "dimensions_of_bonding": 2, "is_polar": false, "nearest_neighbours_Å": {"O–H": 0.97, "Li–O": 2.06, "H–Cl": 2.12}, "neighbours": {"Li": "4 O (1 at 2.06, 2 at 2.07 and 1 at 2.15 Å) and 2 Cl at 2.65 and 2.66 Å [LiO₄Cl₂ octahedron, angles 85 to 98°]", "O1 and O2": "2 H at 0.97 to 0.98 Å (103 to 106° apart) and 2 Li at 2.06 to 2.15 Å (Li–O–Li 95 to 108°)", "H1, H2 and H4": "1 O at 0.98 Å, facing 1 Cl at 2.12 to 2.18 Å (O–H···Cl 166 to 178°)", "H3": "1 O at 0.97 Å, facing 1 Cl at 2.48 Å (O–H···Cl 141°)", "Cl": "3 H (1 at 2.12, 1 at 2.15 and 1 at 2.18 Å) (bonded to other atoms) and 2 Li at 2.65 and 2.66 Å (Li–Cl–Li 80°)"}, "shortest_distances_of_other_pairs_Å": {"Li–Li": 3.04}, "lowest_mixture_of_other_formulas": [{"formula": "LiCl·H2O", "space_group": "Cmcm", "share_of_atoms": 0.625, "formation_energy_eV_per_atom": -1.515, "structure_is_from": "the Materials Project"}, {"formula": "H2O", "space_group": "R-3", "share_of_atoms": 0.375, "formation_energy_eV_per_atom": -1.067, "structure_is_from": "the Materials Project"}], "energy_above_that_mixture_meV_per_atom": -8}, "measured": ["Measured on LiCl(H2O)2 (phase not stated): formation enthalpy -242.03 kcal/mol (298 K).", "Measured on LiCl(H2O)2 (phase not stated): formation enthalpy -1013.6 kJ/mol, or -1.3132 eV/atom (single crystal, 298.2 K).", "Measured on LiCl(H2O)2 (phase not stated): formation enthalpy -1013.6 kJ/mol (single crystal, 298.2 K)."], "structure": {"cell": {"a": 6.054, "b": 9.253, "c": 6, "beta": 114.37}, "sites": [["Li", "4e", 0.0063, 0.1618, 0.4585], ["O", "4e", 0.1883, 0.6935, 0.8154], ["O", "4e", 0.2134, 0.0106, 0.7117], ["H", "4e", 0.2054, 0.5948, 0.765], ["H", "4e", 0.2384, 0.0453, 0.8746], ["H", "4e", 0.3536, 0.7196, 0.9231], ["H", "4e", 0.3742, 0.5156, 0.2239], ["Cl", "4e", 0.289, 0.1267, 0.222]], "relaxed_in": "r²SCAN+rVV10", "before_relaxation": {"source": "a guess, made by putting other elements into another crystal's structure, and relaxing or resizing it with learned potentials", "space_group": "P2_1/c", "cell": {"a": 6.068, "b": 9.366, "c": 6.075, "beta": 114.76}, "sites": [["Li", "4e", 0.0044, 0.162, 0.4567], ["O", "4e", 0.1889, 0.6947, 0.8172], ["O", "4e", 0.2123, 0.0119, 0.7107], ["H", "4e", 0.2062, 0.5975, 0.7664], ["H", "4e", 0.2369, 0.0443, 0.8727], ["H", "4e", 0.3534, 0.72, 0.9262], ["H", "4e", 0.3734, 0.5139, 0.2246], ["Cl", "4e", 0.2877, 0.1224, 0.2201]]}}, "notes_on_the_results": {"notes": ["Through its 4 O and 2 Cl, Li shares edges with 3 Li.", "The strongest bonds, judged by their lengths, form layers, and the shortest contact between those is H–Cl at 2.18 Å. Between atoms other than H it is O–Cl at 3.14 Å.", "The relaxed crystal is itself among the listed phases, one built by analogy with a form of NaO₂H₄Cl.", "No moments survive from a start with parallel spins.", "The band gap is direct, at Γ."]}, "run_times": {"relaxation_and_ground_state": ["The learned potential PET-MAD, first guess at the structure, which DFT may not use (32 atoms): 18 s on 4 vCPUs (AMD EPYC).", "r²SCAN+rVV10 single point (32 atoms, 32 k-points, spin-polarised): 5 s on 16 vCPUs (AMD EPYC).", "r²SCAN+rVV10 relaxation, 2 runs (32 atoms): 17 s (120 k-points, 2 steps) and 22 s (32 k-points, 7 steps) on 16 vCPUs (Intel Xeon).", "r²SCAN+rVV10 single point with band energies, 2 runs (32 atoms, 32 k-points): 8 s (bands at 88 k-points) and 9 s (bands at 5 k-points) on 16 vCPUs (Intel Xeon).", "Together these used 17 vCPU-minutes."]}}